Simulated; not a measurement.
{"formula": "SrSnO3", "space_group": "I4/mcm", "property": "Seebeck coefficient against doping and temperature", "of": {"carriers": "electrons"}, "method": {"name": "Boltzmann equation at a constant relaxation time, on HSE06's bands with spin–orbit coupling, as our own script fitted them to its levels and r²SCAN's", "program": "The DFT code and BoltzTraP2 26.3.1"}, "notes": ["BoltzTraP2 interpolated the bands from 150 k-points that symmetry leaves distinct, and misses further points near the edges by about 2 meV.", "Each mass is that of one parabolic band with as many electrons and the same conductivity or Seebeck coefficient.", "The values without an axis are for grains of all orientations side by side.", "While one sign of carrier conducts, the coefficient depends on how the relaxation time changes with energy, and not on its length. The second set of values has scattering in proportion to the density of states, which in doped crystals missed measurements by more, nearly always falling short, and sometimes had the wrong sign.", "The highest power factor is sought among the dopings of 10¹⁷ to 10²¹ per cm³ that give the coefficient the carriers' own sign, and leave the Fermi level within 0.5 eV of the gap.", "Doping only moves the Fermi level in the static crystal's bands, which is crude at 10²¹ per cm³. Phonon drag and polarons are left out, and whether the crystal can be so doped or so heated isn't calculated.", "The remaining notes are on the crystal's structure and ground state.", "A real form can lie above another if it is made at high pressure or temperature. DFT can also misrank two forms, as r²SCAN puts rutile above anatase, and hcp Co above bcc.", "The gap in r²SCAN is typically 20 to 30% too narrow, by our tests."], "caution": "Some of these results are doubtful; see the notes after them.", "values": {"net_doping_per_cm3": [1e+18, 1e+19, 1e+20, 1e+21], "seebeck_coefficient_microvolt_per_K": {"300 K": [-337, -154, -42, null], "600 K": [-426, -234, -81, null], "900 K": [-480, -285, -115, null]}, "seebeck_coefficient_with_scattering_by_density_of_states_microvolt_per_K": {"300 K": [-288, -116, -25, null], "600 K": [-378, -190, -52, null], "900 K": [-430, -237, -78, null]}, "seebeck_coefficient_by_axis_microvolt_per_K": {"a": {"300 K": [-336, -154, -42, null], "600 K": [-426, -234, -81, null], "900 K": [-480, -285, -115, null]}, "c": {"300 K": [-337, -155, -42, null], "600 K": [-427, -235, -82, null], "900 K": [-481, -286, -116, null]}}, "conductivity_over_relaxation_time_1e18_per_ohm_m_s": {"300 K": [0.094, 0.93, 8.8, null], "600 K": [0.092, 0.91, 8.7, null], "900 K": [0.09, 0.89, 8.6, null]}, "conductivity_over_relaxation_time_by_axis_1e18_per_ohm_m_s": {"a": {"300 K": [0.09, 0.89, 8.3, null], "600 K": [0.088, 0.87, 8.3, null], "900 K": [0.086, 0.85, 8.1, null]}, "c": {"300 K": [0.1, 1.0, 9.6, null], "600 K": [0.1, 1.0, 9.5, null], "900 K": [0.098, 0.98, 9.4, null]}}, "fermi_level_above_the_conduction_band_bottom_eV": {"300 K": [-0.03, 0.04, 0.25, null], "600 K": [-0.12, 0.01, 0.25, null], "900 K": [-0.24, -0.05, 0.23, null]}, "conductivity_mass_in_electron_masses": {"300 K": [0.3, 0.3, 0.32, null], "600 K": [0.31, 0.31, 0.32, null], "900 K": [0.31, 0.32, 0.33, null]}, "seebeck_mass_in_electron_masses": {"300 K": [0.29, 0.3, 0.3, null], "600 K": [0.3, 0.3, 0.31, null], "900 K": [0.3, 0.3, 0.31, null]}, "highest_power_factor_over_relaxation_time_1e10_W_per_m_K2_s": {"300 K": 2.3, "600 K": 6.3, "900 K": 11}, "doping_at_that_power_factor_per_cm3": {"300 K": 1e+19, "600 K": 4e+19, "900 K": 8e+19}, "seebeck_coefficient_at_that_power_factor_microvolt_per_K": {"300 K": -129, "600 K": -130, "900 K": -132}, "gap_of_these_bands_eV": 3.48}, "structure": {"cell": {"a": 5.675, "c": 8.225}, "sites": [["Sr", "4b", 0, 0.5, 0.25], ["Sn", "4c", 0, 0, 0], ["O", "4a", 0, 0, 0.25], ["O", "8h", 0.1979, 0.6979, 0]], "relaxed_in": "r²SCAN", "starting_structure": "a calculated one from the Materials Project"}, "ground_state": {"method": "r²SCAN", "program": "dft", "energy_above_hull_meV_per_atom": 7, "magnetic_order": "none"}, "notes_on_the_results": {"notes": ["The bands are r²SCAN's, corrected by a fit to HSE06's own levels at 74 k-points. Near the edges the fit misses a point that is left out of it by about 9 meV, on average.", "The bands have a gap of 3.48 eV, against a gap of 2.56 eV in r²SCAN with spin–orbit coupling.", "Within 0.3 eV of their bottom, the conduction bands have minima at Γ (one valley).", "A null Seebeck coefficient at one doping is where the Fermi level would lie over 0.5 eV beyond the gap, which wasn't calculated.", "The remaining notes are on the crystal's structure and ground state.", "The crystal lies 7 meV per atom above another structure of this formula, a measured one (COD 9014162) in space group Pnma."], "on_the_method": {"known_error": "In our only tests with gaps over 1 eV in r²SCAN, on three oxides and TiCoSb, whose gaps reach 2.2 eV, it fell short of all 14 measured coefficients, typically by a third."}}, "run_times": {"this_property": ["r²SCAN+SOC single point with band energies, 3 runs (10 atoms, 75 k-points): from 10 s (bands at 19 k-points) to 21 s (bands at 121 k-points) on 16 vCPUs, summing to 52 s.", "r²SCAN+SOC single point with band energies, 2 runs (10 atoms, 75 k-points): 12 s (bands at 6 k-points) and 13 s (bands at 11 k-points) on 4 vCPUs (AMD EPYC).", "Gaussian-process model of a hybrid's correction to the bands, 4 runs: 2 s each on 4 vCPUs (Intel Xeon), summing to 8 s.", "HSE06+SOC single point with band energies, 3 runs (10 atoms, 3×3×3 k-mesh, light settings): from 49 s (bands at 20 k-points) to 87 s (bands at 28 k-points) on 16 vCPUs (AMD EPYC), summing to 3.4 min.", "BoltzTraP2, band interpolation and Boltzmann transport (10 atoms, 12 bands, 150 irreducible k-points): 6 s on 4 vCPUs (Intel Xeon).", "BoltzTraP2, band interpolation and search for valleys (10 atoms, 12 bands, 150 irreducible k-points): 3 s on 4 vCPUs (Intel Xeon).", "Together these used 71 vCPU-minutes."]}}